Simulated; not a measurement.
{"series": "β-Hydride elimination from OEt in Sn(OEt)Z3, in the gas", "what_changes": "the ligand Z, which stays", "about": "These values are gathered from the members' own records, and the series may have further members that aren't given here. A pair of members is compared in the methods that have both. The methods disagree on it if two put it in opposite orders, each by more than any stated margin, and it's otherwise too close to tell if one is within that margin. Signs are counted likewise. A percentage is null where the mean size is within the margin. Agreement between methods doesn't show that they're right.", "quantities": [{"quantity": "the reaction's enthalpy at 298 K, in kJ/mol", "methods_and_checks": ["Single points, in Gaussian bases, on PBE0-D3(BJ) structures, with shared vibrational and spin–orbit terms. CCSD(T) is in a triple-zeta basis, with MP2's correction to quadruple zeta. A member may never have been made. The check that follows covers only the members that are marked as within it. On 16 measured enthalpies of reductive elimination (of H2, CH4, SiH4 or a halogen, mostly from groups 13 and 14), ωB97M-V is off by a mean of 11 kJ/mol (3.7%), and passes the marks that were set beforehand."], "members": [{"member": "SnH3(OEt) (Z = H)", "ωB97M-V": 73.1, "PBE0-D3(BJ)": 77.6, "r²SCAN-D4": 77.4, "ωB97M(2)": 75.6, "CCSD(T)": 76.1}, {"member": "SnMe3(OEt) (Z = Me)", "ωB97M-V": 92.8, "PBE0-D3(BJ)": 96.8, "r²SCAN-D4": 97.3, "ωB97M(2)": 95.1, "CCSD(T)": 96.3}, {"member": "SnCl3(OEt) (Z = Cl)", "ωB97M-V": 80.7, "PBE0-D3(BJ)": 85.4, "r²SCAN-D4": 87.5, "ωB97M(2)": 84.9, "CCSD(T)": 85.1}, {"member": "Sn(OEt)4 (Z = OEt, ethoxo)", "ωB97M-V": 86.9, "PBE0-D3(BJ)": 90.8, "r²SCAN-D4": 94.2, "ωB97M(2)": 90.4, "CCSD(T)": 91.4}], "agreement": {"margin": 4.0, "all methods": {"on_each_member's_sign": {"agree": 4, "disagree": 0}, "on_each_pair's_order": {"agree": 5, "disagree": 0, "too_close_to_tell": 1}}, "PBE0-D3(BJ) against ωB97M-V": {"on_each_member's_sign": {"agree": 4, "disagree": 0}, "on_each_pair's_order": {"agree": 6, "disagree": 0}, "mean_difference": 4.27, "mean_absolute_difference_as_percent_of_the_mean_size": 5.1, "mean_absolute_difference_in_changes_between_members_as_percent_of_their_mean_size": 4.4}, "r²SCAN-D4 against ωB97M-V": {"on_each_member's_sign": {"agree": 4, "disagree": 0}, "on_each_pair's_order": {"agree": 5, "disagree": 0, "too_close_to_tell": 1}, "mean_difference": 5.73, "mean_absolute_difference_as_percent_of_the_mean_size": 6.9, "mean_absolute_difference_in_changes_between_members_as_percent_of_their_mean_size": 17.3}, "ωB97M(2) against ωB97M-V": {"on_each_member's_sign": {"agree": 4, "disagree": 0}, "on_each_pair's_order": {"agree": 6, "disagree": 0}, "mean_difference": 3.12, "mean_absolute_difference_as_percent_of_the_mean_size": 3.7, "mean_absolute_difference_in_changes_between_members_as_percent_of_their_mean_size": 10.3}, "CCSD(T) against ωB97M-V": {"on_each_member's_sign": {"agree": 4, "disagree": 0}, "on_each_pair's_order": {"agree": 6, "disagree": 0}, "mean_difference": 3.85, "mean_absolute_difference_as_percent_of_the_mean_size": 4.6, "mean_absolute_difference_in_changes_between_members_as_percent_of_their_mean_size": 8.3}}}, {"quantity": "the saddle point's enthalpy over the separate reactants at 298 K, in kJ/mol", "methods_and_checks": ["Single points, in Gaussian bases, on PBE0-D3(BJ) structures, with shared vibrational and spin–orbit terms. CCSD(T) is in a triple-zeta basis, with MP2's correction to quadruple zeta. A member may never have been made. The check that follows covers only the members that are marked as within it. A check on 9 measured activation energies (of β-hydride elimination from alkyls of B, Al and Ga, and of the decay of SiH4, Si2H6 and GeH4) missed its marks, as only 5 gave a saddle in PBE0. With ωB97M-V added for such saddles, 9 of the same cases give one, and ωB97M-V is off by a mean of 10 kJ/mol (6.3%), and most on Si2H6, whose saddle lies under its products. Its changes between like molecules are 83% off, and too few are clear for a verdict."], "members": [{"member": "SnH3(OEt) (Z = H)", "ωB97M-V": 213.6, "PBE0-D3(BJ)": 203.8, "r²SCAN-D4": 197.1, "ωB97M(2)": 219.2, "CCSD(T)": 218.9}, {"member": "SnMe3(OEt) (Z = Me)", "ωB97M-V": 203.0, "PBE0-D3(BJ)": 193.3, "r²SCAN-D4": 184.3, "ωB97M(2)": 207.2, "CCSD(T)": 207.4}, {"member": "SnCl3(OEt) (Z = Cl)", "ωB97M-V": 205.2, "PBE0-D3(BJ)": 196.5, "r²SCAN-D4": 186.9, "ωB97M(2)": 209.9, "CCSD(T)": 211.5}, {"member": "Sn(OEt)4 (Z = OEt, ethoxo)", "ωB97M-V": 191.0, "PBE0-D3(BJ)": 183.4, "r²SCAN-D4": 170.0, "ωB97M(2)": 193.7, "CCSD(T)": 195.8}], "agreement": {"margin": 4.0, "all methods": {"on_each_member's_sign": {"agree": 4, "disagree": 0}, "on_each_pair's_order": {"agree": 5, "disagree": 0, "too_close_to_tell": 1}}, "PBE0-D3(BJ) against ωB97M-V": {"on_each_member's_sign": {"agree": 4, "disagree": 0}, "on_each_pair's_order": {"agree": 5, "disagree": 0, "too_close_to_tell": 1}, "mean_difference": -8.95, "mean_absolute_difference_as_percent_of_the_mean_size": 4.4, "mean_absolute_difference_in_changes_between_members_as_percent_of_their_mean_size": 10.9}, "r²SCAN-D4 against ωB97M-V": {"on_each_member's_sign": {"agree": 4, "disagree": 0}, "on_each_pair's_order": {"agree": 5, "disagree": 0, "too_close_to_tell": 1}, "mean_difference": -18.6, "mean_absolute_difference_as_percent_of_the_mean_size": 9.2, "mean_absolute_difference_in_changes_between_members_as_percent_of_their_mean_size": 19.9}, "ωB97M(2) against ωB97M-V": {"on_each_member's_sign": {"agree": 4, "disagree": 0}, "on_each_pair's_order": {"agree": 5, "disagree": 0, "too_close_to_tell": 1}, "mean_difference": 4.3, "mean_absolute_difference_as_percent_of_the_mean_size": 2.1, "mean_absolute_difference_in_changes_between_members_as_percent_of_their_mean_size": 13.1}, "CCSD(T) against ωB97M-V": {"on_each_member's_sign": {"agree": 4, "disagree": 0}, "on_each_pair's_order": {"agree": 5, "disagree": 0, "too_close_to_tell": 1}, "mean_difference": 5.2, "mean_absolute_difference_as_percent_of_the_mean_size": 2.6, "mean_absolute_difference_in_changes_between_members_as_percent_of_their_mean_size": 8.9}}}]}